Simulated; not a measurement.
{"formula": "TaFeNiPt", "space_group": "Pmmm", "property": "optical response and colour of a metal", "method": {"name": "r²SCAN", "program": "dft", "known_error": "In our tests on 21 metals, its reflectance near 633 nm missed the measured one by 4 percentage points in the median, but by 19 to 28 in copper, TiN and AuAl₂, and in an earlier test by 38 in VN."}, "notes": ["The spectrum is that of independent particles, without local fields or spin–orbit coupling. The free electrons' damping isn't calculated, but taken as 0.1 eV. The transitions between bands are smeared by 0.1 eV, and their lifetimes, which would smooth peaks and dips, are left out.", "A reflectance is a flat surface's at normal incidence, and the colour is that of its mirror reflection in daylight. They and ε are means over polarisations. The film is free-standing and has that mean ε, and the sunlight is AM1.5G. The sphere is far smaller than the wavelength, and a value for a range is a mean over photon energy. The dip is the lowest clear local minimum from 390 to 750 nm, and its place is only rough.", "These are the figures of the magnetic order that is given, and can change much with that order. The plasma energy and colour can be far off if the moments are false.", "The lowest plasmon is taken as the first energy at which ε₁ rises through zero with an ε₂ under 2, or under 5 if that zero is sharp. The strongest peak of energy loss can lie far higher. Over 8 eV ε₁ often grazes zero, so the plasmon can be many eV wide, and another zero could have counted. Its energy hasn't been tested against measurement.", "The remaining notes are on the crystal's structure and ground state.", "r²SCAN puts the magnetic metals Cr, Fe and Co too low in energy beside many of their compounds, so one that has been made can seem unstable, most of all where that element is among its competing phases.", "r²SCAN can give a metal moments that are too large, or that the real one lacks, and can choose the wrong order."], "structure": {"cell": {"a": 3.637, "b": 3.826, "c": 3.898}, "sites": [["Ta", "1a", 0, 0, 0], ["Fe", "1f", 0.5, 0.5, 0], ["Ni", "1d", 0.5, 0, 0.5], ["Pt", "1g", 0, 0.5, 0.5]], "relaxed_in": "r²SCAN", "starting_structure": "a calculated one from the Alexandria database"}, "values": {"unscreened_plasma_energy_of_free_electrons_eV": 3.43, "least_unscreened_plasma_energy_over_polarisations_eV": 2.39, "polarisation_of_plasmon_and_onset": "along b", "lowest_plasmon_eV": 16.05, "interband_onset_eV": null, "reflectance_percent": {"450 nm": 58, "550 nm": 56, "633 nm": 60, "650 nm": 60}, "permittivity_at_633_nm": {"ε1": 2.6, "ε2": 33}, "dip_in_reflectance": {"wavelength_nm": 530, "reflectance_percent": 56}, "interband_ε2": {"0.5 eV": 47, "0.75 eV": 48, "1 eV": 41, "1.25 eV": 42, "1.5 eV": 37, "2 eV": 31, "3 eV": 24, "5 eV": 8.5}, "colour_CIELAB": {"L*": 80, "a*": 2, "b*": 0, "C*": 2}, "sunlight_absorbed_by_an_opaque_piece_percent": 40, "daylight_through_a_10_nm_film_percent": 15, "width_of_hyperbolic_range_eV": 0.0, "absorption_of_a_small_sphere_in_water_um2_per_um3": {"400 to 700 nm": 9.4, "700 to 1350 nm": 3.3}, "mean_interband_ε2_from_800_to_2500_nm": 43}, "ground_state": {"method": "r²SCAN", "program": "dft", "energy_above_hull_meV_per_atom": 96, "magnetic_order": "antiferromagnetic"}, "notes_on_the_results": {"notes": ["The free electrons' plasma energy is 3.43 eV (3.5 along a, 4.2 along b and 2.4 along c). The plasmon is given for light polarised along b, where the crystal conducts best. That polarisation's ε₁ first rises through zero at 0.81 eV, but with an ε₂ of 46 that is too damped to count as a plasmon. The lowest zero that is sharp, or has little loss, is the plasmon at 16.05 eV.", "For light polarised along b, the ε₂ of the transitions between bands is already over 1 at 0.3 eV, the lowest energy that is looked at, so no onset is given. A clear window, in which it stays under 1 just above the plasmon, is looked for only where the plasmon lies under 5 eV.", "The absorption of a small sphere of it in water has no strong, clear peak between 0.5 and 5 eV, but rises to 63 μm² per μm³ by 5 eV. The sphere's plasmon needs ε₁ near −3.5 and a small ε₂.", "From 0.31 eV to 0.81 eV, ε₁ is negative for one polarisation and positive for another, and that is the widest of several such stretches. But to count as hyperbolic it has to be larger in size than ε₂ in both, and no such range is 0.05 eV wide. Within that stretch it comes nearest at 0.42 eV, where ε is −18 + 72i along a, −43 + 74i along b and 25 + 42i along c."]}, "run_times": {"this_property": ["r²SCAN single point with independent-particle optics (8 atoms, 800 k-points, 400-point k-mesh for the optics, 142 bands, k·p interpolation between the k-points, spin-polarised): 1.8 min on 16 vCPUs (AMD EPYC)."]}}